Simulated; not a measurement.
{"formula": "Tb3ReO7", "space_group": "Amm2", "property": "lattice thermal conductivity", "of": {"temperature_K": 600}, "method": {"name": "the phonons' Boltzmann equation with three-phonon, four-phonon and isotope scattering but none by spins, and wave-like tunnelling between branches, on forces from r²SCAN", "program": "Our DFT code, phono3py 4.13 and FourPhonon 1.3, with our own scripts for the force constants", "known_error": "In our tests near 300 K, some in PBEsol, crystals that were too anharmonic for this method or had imaginary modes came out at 0.3 to 4 times the measured value."}, "notes": ["An element's sites are numbered in the order in which the structure lists them.", "Wavevectors q are in the reciprocal axes of the conventional cell.", "Our tests of these vibrations against measurement had no crystal with a partly filled 4f shell in the core.", "The values leave out spin–orbit coupling.", "The remaining notes are on the crystal's structure and ground state.", "Tb is calculated as trivalent, with its 4f electrons held in the core, so their moment and levels are left out. Its PAW file is pslibrary's, regenerated with an added f projector that was set by agreement with VASP.", "Tb's filled 4f level can really lie above the anions' bands, and narrow the gap greatly.", "r²SCAN can choose the wrong magnetic order, or give one to a crystal that really has none."], "caution": "Some of these results are doubtful; see the notes after them.", "values": {"conductivity_W_per_m_K": null}, "structure": {"cell": {"a": 7.385, "b": 10.467, "c": 7.446}, "sites": [["Tb", "4c", 0.247, 0, 0], ["Tb", "4d", 0, 0.222, 0.3356], ["Tb", "4e", 0.5, 0.2264, 0.749], ["Re", "4c", 0.2517, 0, 0.5435], ["O", "2a", 0, 0, 0.4537], ["O", "2b", 0.5, 0, 0.6489], ["O", "4d", 0, 0.1349, 0.0639], ["O", "4e", 0.5, 0.1323, 0.0239], ["O", "8f", 0.2119, 0.1259, 0.7421], ["O", "8f", 0.2925, 0.135, 0.3796]], "relaxed_in": "r²SCAN", "starting_structure": "a measured one from the Crystallography Open Database"}, "ground_state": {"method": "r²SCAN", "program": "our DFT code", "energy_above_hull_meV_per_atom": 32, "magnetic_order_without_4f_moments": "antiferromagnetic"}, "notes_on_the_results": {"notes": ["The conductivity isn't settled, since at 600 K the calculated widths of its phonons are on average 8.0% of their frequencies, and we trust this perturbation theory only up to 8%. The fitted force constants give no imaginary phonon.", "The solution itself came to 1.77 W/(m K), as a mean over directions. That and the figures below may be far off, and count as no values. In our tests, crystals that were too anharmonic mostly came out at 0.4 to 0.9 times their measured conductivities, but CuI at 4 times. The force constants were fitted to the forces in 36 randomly displaced supercells, with Born charges found by perturbation theory in our DFT code with PBEsol+U, on the crystal as relaxed in that, with a U of 2.5 eV on Re.", "By direction, the solution came to 1.99 W/(m K) along a, 1.71 along b and 1.62 along c.", "The forces are those of the antiferromagnetic state that was calculated, at 0 K. Its spins then have less symmetry than the crystal, so the fit averages the force constants over their domains, and misses the harmonic forces by 1.5%. Heat that the spins carry is left out, and so is their scattering of phonons. That scattering would lower the lattice's part, above all where the spins are disordered. In our test at 300 K, MnF₂, MnO and MnTe, and NiO and Fe₂O₃ with a U, came out at 0.7 to 1.4 times their measured conductivities, but Cr₂O₃ at 3.4 times.", "The heat capacity is 2.97 MJ/(m³ K). In displacements as large as classical thermal motion's, the cubic forces are 22% of the harmonic ones. The strongest bonds set that figure, which says little of a loosely held atom. Over all the modes, most of which carry little heat, the phonons' widths are on average 8.0% of their frequencies. Four-phonon collisions make 21% of the scattering of those that carry the heat.", "Half of the heat is carried by phonons below 48 cm⁻¹, and nine tenths below 223, in a spectrum that reaches 788. Half is carried by free paths of over 11 nm, in modes that hold 0.41% of the heat capacity. Half is carried by phonons that are faster than 2.5 km/s, and half by those that live longer than 3.5 ps. These medians follow whichever modes still carry the heat, so more scattering can raise them.", "By frequency, in steps of 100 cm⁻¹ from zero, the shares of the heat are 74, 14, 3, 2, 1 and 2%, with 4% above 600. By branch, counted from the lowest at each wavevector, the first 6 carry 17, 34, 17, 2, 2 and 1%, and the other 60 together 27%.", "These are the 8 modes with the largest shares of the heat on this mesh of 250 wavevectors, each with its number of equivalent wavevectors, its frequency, speed and lifetime, and their joint share: branch 2 at q = (0, 0, 1/5), ×2, 24 cm⁻¹, 2.6 km/s, 39 ps, 6.1%; branch 3 at q = (1/5, 0, 0), ×2, 48 cm⁻¹, 5.1 km/s, 7.9 ps, 4.9%; branch 1 at q = (1/5, 0, 0), ×2, 23 cm⁻¹, 2.6 km/s, 31 ps, 4.9%; branch 2 at q = (0, 1/5, 0), ×2, 20 cm⁻¹, 3.1 km/s, 33 ps, 4.7%; branch 2 at q = (0, 1/5, 1/5), ×4, 31 cm⁻¹, 2.7 km/s, 16 ps, 4.5%; branch 2 at q = (1/5, 0, 0), ×2, 29 cm⁻¹, 3.1 km/s, 14 ps, 3.1%; branch 3 at q = (0, 1/5, 0), ×2, 37 cm⁻¹, 5.6 km/s, 6.1 ps, 2.8%; branch 2 at q = (1/5, 1/5, 0), ×4, 32 cm⁻¹, 2.4 km/s, 12 ps, 2.8%. The modes nearest Γ also stand for the longer waves that the mesh misses, so their shares, and those of the lowest frequencies, depend on the mesh. The four-phonon rates are sampled at random, so the lifetime and share of a mode that is scattered mostly that way can be far off.", "It would be 22% higher without four-phonon scattering, the same with one isotope of each element, and the same by relaxation times, which treat every collision as resisting the flow. Tunnelling between modes gives 43% of it, or 0.76 W/(m K), which is left out of the shares of the heat above. Our own correction for the longest sound waves, which phono3py's mesh samples poorly, gives 10% of the conductivity. In grains of 100 nm, whose walls scatter every phonon, it is 1.58 W/(m K), or 89% as much. That includes 0.76 W/(m K) of tunnelling, which was calculated again with the walls' scattering added to the modes' widths. Of the heat in those grains, tunnelling aside, half is carried below 57 cm⁻¹ and nine tenths below 316, and the lowest three branches carry 60%. With tunnelling, the conductivity within such a grain is 1.76 W/(m K) along a, 1.53 along b and 1.45 along c. Tunnelling isn't calculated again for the mean values without four-phonon scattering and with one isotope of each element, but is held at 0.76 W/(m K).", "By the fitted force constants, the lowest optical mode at Γ is 77 cm⁻¹, with 66% of its kinetic energy on Tb (28% on Tb3 and 24% on Tb1), 21% on Re and 13% on O; and the lowest mode of the waves that double the cell, at q = (0, 1/2, 1/2), is 31 cm⁻¹, moving the atoms mostly along c, with 58% of its kinetic energy on Tb (57% on Tb1), 24% on O (15% on O6) and 18% on Re. Under 40 cm⁻¹ the fit can be off by tens of cm⁻¹, and can hide a weak instability. A mode can be low because its atoms are heavy, so these shares needn't show which atom is held most loosely.", "At 600 K its phonons are strongly damped. Heat then also shifts their frequencies, which is left out, and can change the value by a third or more. The 4f levels of Tb, which scatter phonons and hold heat in a real crystal, are left out.", "A separate calculation of its harmonic spectrum, by frozen waves, found no imaginary mode at its own wavevectors.", "The remaining notes are on the crystal's structure and ground state.", "The crystal's relaxation began in space group Cmcm with 22 atoms in the primitive cell, and didn't keep that symmetry.", "Against the structure on which the magnetic orders were first compared, the lowest one's relaxation strains the crystal by up to 2.5% and shifts atoms by up to 0.34 Å.", "Without a U, the gap in r²SCAN of a compound with moments on an open d shell can be several times too narrow.", "The ground state leaves out spin–orbit coupling, which is strong on Re, and can change or remove the moments, and with them the order and any gap."]}, "run_times": {"this_property": ["Drawing of randomly displaced supercells: 4 s on 4 vCPUs (Intel Xeon).", "Our DFT code, r²SCAN single point, 38 runs (spin-polarised): from 2.7 min (132 atoms, 18 k-points) to 18 min (220 atoms, 12 k-points) on 16 vCPUs (AMD EPYC), summing to 4.5 h.", "Our DFT code, r²SCAN single point, 2 runs (220 atoms, 32 k-points, spin-polarised): 13 to 14 min each on 32 vCPUs.", "Our DFT code, PBEsol+U single point, 4 runs (44 atoms, spin-polarised): from 29 s (24 k-points) to 91 s (96 k-points) on 16 vCPUs (AMD EPYC), summing to 3.5 min.", "Our DFT code, PBEsol+U search for the lowest filling of the orbitals (44 atoms, 9 k-points, spin-polarised, light settings): 3.1 min on 16 vCPUs (AMD EPYC).", "Our DFT code, PBEsol+U relaxation (44 atoms, 36 k-points, spin-polarised, 8 steps): 4.2 min on 16 vCPUs (AMD EPYC).", "Our DFT code, PBEsol+U single point with band energies, 3 runs (44 atoms, 75 k-points, spin-polarised): from 66 s (bands at 10 k-points) to 6.8 min (bands at 97 k-points) on 16 vCPUs (AMD EPYC), summing to 9.7 min.", "Our DFT code, PBEsol+U DFPT permittivity and Born charges with their ground state (44 atoms, 45 k-points, 96-point k-mesh for the field's response in a reduced basis, spin-polarised): 11 min on 32 vCPUs (AMD EPYC).", "phono3py and FourPhonon, phonon Boltzmann transport with three-phonon scattering and randomly sampled four-phonon processes, after a fit of force constants to given forces (22 atoms, 250 three-phonon q-points): 6.5 min on 16 vCPUs (AMD EPYC).", "Together these used 100 vCPU-hours."]}}